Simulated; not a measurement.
{"formula": "Sc5ZnAl4", "space_group": "P4/mmm", "property": "relaxed structure and formation energy", "method": {"name": "r²SCAN", "program": "dft", "known_error": "On alloys and other crystals with few anions or none in our tests, it missed measured formation enthalpies by 0.05 eV per atom and volumes by 1.5% on average. Its competing phases and elements may have used one too. Put on one zero, their energies agreed within 0.13 meV per atom in nine of ten, but about one magnetic run in fifty ended in another state."}, "notes": ["A learned potential took the relaxation's first steps, and DFT finished it. No distortion of lower symmetry was looked for, except any that an order of spins or orbitals brings, so the crystal may be unstable against one.", "The hull is built from a list of measured and predicted phases of these elements, in the same method. Most of those were relaxed by a learned potential and then loosely by DFT, which in a few left the potential's cell as it was.", "In our tests the cohesive energies of 22 transition metals missed by 0.4 eV per atom on average, and a compound carries its elements' errors in proportion.", "The states at the Fermi level are averaged over about 0.1 eV.", "A label such as Sc1 counts that element's sites, in the structure's order.", "The formation energy is relative to hcp Sc (ferromagnetic in r²SCAN, unlike the real metal; the moments lower that metal by about 40 meV per Sc atom), hcp Zn and fcc Al.", "Our list of phases has no other structure of this formula, so none was compared."], "values": {"formation_energy_eV_per_atom": -0.463, "energy_above_hull_meV_per_atom": 3, "cohesive_energy_eV_per_atom": 4.06, "band_gap_eV": 0.0, "states_at_fermi_level_per_eV_per_atom": 0.44, "unenhanced_sommerfeld_coefficient_mJ_per_K2_per_mol_of_atoms": 1.05, "density_g_per_cm3": 3.47, "volume_Å3_per_atom": 19.04, "magnetic_order": "none", "dimensions_of_bonding": 3, "is_polar": false, "nearest_neighbours_Å": {"Sc–Zn": 2.88, "Sc–Al": 2.91}, "neighbours": {"Sc1": "8 Al at 2.91 Å and 6 Sc (4 at 3.35 and 2 at 3.39 Å)", "Sc2": "8 Al (4 at 2.92 and 4 at 2.93 Å) and 6 Sc (4 at 3.35, 1 at 3.39 and 1 at 3.44 Å)", "Sc3": "4 Zn at 2.88 Å, 4 Al at 2.93 Å and 6 Sc (1 at 3.27, 4 at 3.35 and 1 at 3.44 Å)", "Zn": "8 Sc at 2.88 Å [cube]", "Al1": "8 Sc (4 at 2.91 and 4 at 2.92 Å)", "Al2": "8 Sc at 2.93 Å"}, "shortest_distances_of_other_pairs_Å": {"Zn–Zn": 3.35, "Al–Al": 3.35, "Zn–Al": 3.35}, "lowest_mixture_of_other_formulas": [{"formula": "Sc6ZnAl5", "space_group": "Cmmm", "share_of_atoms": 0.6, "formation_energy_eV_per_atom": -0.469, "structure_is_from": "Alexandria"}, {"formula": "Sc4ZnAl3", "space_group": "R-3m", "share_of_atoms": 0.4, "formation_energy_eV_per_atom": -0.463, "structure_is_from": "Alexandria"}], "energy_above_that_mixture_meV_per_atom": 3}, "structure": {"cell": {"a": 3.352, "c": 16.939}, "sites": [["Sc", "1a", 0, 0, 0], ["Sc", "2g", 0, 0, 0.2004], ["Sc", "2g", 0, 0, 0.4036], ["Zn", "1d", 0.5, 0.5, 0.5], ["Al", "2h", 0.5, 0.5, 0.1], ["Al", "2h", 0.5, 0.5, 0.3021]], "relaxed_in": "r²SCAN", "before_relaxation": {"source": "a calculated one from the Alexandria database", "space_group": "P4/mmm", "cell": {"a": 3.356, "c": 17.041}, "sites": [["Sc", "1a", 0, 0, 0], ["Sc", "2g", 0, 0, 0.2009], ["Sc", "2g", 0, 0, 0.4038], ["Zn", "1d", 0.5, 0.5, 0.5], ["Al", "2h", 0.5, 0.5, 0.1003], ["Al", "2h", 0.5, 0.5, 0.3024]]}}, "notes_on_the_results": {"notes": ["The relaxed crystal is itself among the listed phases, one from Alexandria.", "No lower state came from starting with parallel spins."]}, "run_times": {"relaxation_and_ground_state": ["The learned potential PET-MAD, first guess at the structure, which DFT may not use (10 atoms): 14 s on 4 vCPUs (AMD EPYC).", "r²SCAN single point, 5 runs (10 atoms): from 8 s (256 k-points, light settings) to 23 s (50 k-points, spin-polarised) on 4 vCPUs (AMD EPYC), summing to 77 s.", "r²SCAN relaxation (10 atoms, 256 k-points, 4 steps): 10 s on 16 vCPUs (AMD EPYC).", "r²SCAN single point with band energies (10 atoms, 288 k-points, bands at 141 k-points): 10 s on 16 vCPUs (AMD EPYC).", "Together these used 11 vCPU-minutes."]}}